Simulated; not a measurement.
{"step": "Ta((CH3)3CN)(N(CH3)2)3(NH2)* → Ta((CH3)3CN)(HN(CH3)2)(N(CH3)2)2(NH)*", "face": "ε-TaN(10-11)", "about": "Part of a network of reactions for the thermal atomic layer deposition of TaN on itself. The slab was cut from the crystal at rev-vdW-DF2's lattice (a = 5.210, c = 2.913 Å), and is 9.2 Å thick, with its lowest 58% of atoms held and N outermost. In rev-vdW-DF2 it had the lowest surface energy of 12 endings with the film's own formula, of 4 low-index faces that aren't polar, each in its smallest cell. In rev-vdW-DF2's tests of this slab with Cl, CO and an adatom, a finer k-mesh than the energies' moved an energy of adsorption by up to 0.02 eV (0.7%), a wider cell (where the site was the same) by 0.006 eV (0.3%), and more held layers by 0.03 eV (1.1%), where the percentages are of those energies' mean size. Vibrations are taken on a rigid slab, so by the reduced mass the stretch of a bond to one of its N, other than H's, can be a quarter or more too low. The film is taken to be this form of the crystal, though it may grow in another, or be amorphous.", "method": "Plane-wave PAW DFT in our DFT code. rev-vdW-DF2 made the structures and vibrations, from starts that learned potentials proposed, and r²SCAN+rVV10, optB88-vdW and RPBE are single points on those structures. optB88-vdW is close kin to rev-vdW-DF2, so their agreement shows little, and RPBE has no dispersion, so it binds large fragments too weakly. A star marks what is adsorbed. Each fragment is alone in its cell on a clean face, where a film that grows is crowded and rough. Energies are electronic, with no zero-point energy unless they say so. The slab is Ta84N84, with its lowest 98 atoms held, in a cell of 1.96 nm² by 27.5 Å, with a dipole correction. Its k-mesh is 2×2 shifted for structures and 2×2 shifted for energies, which are extrapolated from a Gaussian smearing of 0.2 eV. Each energy had a search for lower electronic states. rev-vdW-DF2's also tested for a magnet, and the other methods have spin only where it found one. Wavenumbers are with the slab held still, so by the reduced mass the stretch of a bond to one of its atoms is too low, by up to about half where that atom is much the lighter. Reactants and products are each at their lowest found, and apart, from runs that aren't among those timed here. Atoms count as bonded within 1.22 times the sum of their covalent radii plus 0.1 Å, and hollows of different stacking aren't told apart.", "search": "The learned potential PET-MAD began 18 scans and 40 guesses with the bonds half made, and refined the lowest, which it also tried at 24 other places. Another learned potential climbed from 32 copies of the lowest tops. DFT tried 2 of the lowest paths, and a lower one may exist. Moves between sites and conformers are taken to be faster than the step. One calculator jumped between all these structures, which is the likely cause of any warning on its trajectory's energy.", "known_errors": ["Against 15 barriers of small molecules on Ru, Rh, Ir and NiAl, derived from measurements (three are those of functionals that match molecular beams, one of them RPBE), the mean absolute error was 0.41 eV (46% of the mean size) in rev-vdW-DF2, 0.50 (55%) in r²SCAN+rVV10, 0.35 (39%) in optB88-vdW and 0.16 (18%) in RPBE. On average rev-vdW-DF2 put the 7 from the gas 0.56 eV (77%) too low, the 5 splittings on the surface 0.29 eV (31%) too low and the 3 recombinations 0.28 eV (22%) too high. In rev-vdW-DF2, 29 differences between them of over 0.2 eV (0.87 on average) were 58% off, and 86% had the right sign. So rev-vdW-DF2 missed our pass mark (0.2 eV and 25%, with differences under 50% off and 85% right in sign). RPBE met it. Trends between faces are barely tested. No measured case had a halogen, a precursor or a large ligand, or was on Mo or a silicide.", "In all 26 whole reactions that were checked against tabulated enthalpies (of metal halides, carbonyls and RuO₄), all four methods put the way from the gaseous precursor to the film too far uphill, by a mean 1.6 to 1.9 eV a molecule (47% to 57% of the mean size). Their spread doesn't show this error, and how it's shared among the steps is unknown.", "A random 162 steps were searched again on PET-MAD alone, about three times as hard and from another seed. In rev-vdW-DF2 its top was over 0.1 eV lower (about 14% of a typical barrier) in 24, and that much higher in 11. Only 10 of the lower ones were converged saddles that lead to the products, and those were at most 0.5 eV lower.", "As a test of the program alone, VASP made r²SCAN+rVV10 single points on the same structures for 1099 steps of smaller fragments without spin. Its barriers differed from our DFT code's by a mean 0.004 eV (0.6% of their mean size), and by at most 0.03."], "outcome": "The top is a saddle that was converged on DFT's forces, with a negative curvature along its mode. DFT relaxations from its two sides gave the structures before and after it. Those could stop at 0.05 eV/Å, so either may be a shelf and no true minimum.", "top_above_the_reactants_eV": {"rev-vdW-DF2": 1.28, "r²SCAN+rVV10": 1.31, "optB88-vdW": 1.33, "RPBE": 1.37, "range": "0.09 eV, 7% of their mean size (0.05 eV without RPBE)"}, "reaction_energy_eV": {"rev-vdW-DF2": -0.03, "r²SCAN+rVV10": -0.01, "optB88-vdW": -0.03, "RPBE": -0.08, "range": "0.07 eV, of values near zero (0.02 eV without RPBE)", "signs": "too near zero to tell"}, "rates": {"about": "By transition-state theory, at kT/h over the highest in free energy of the top and the two sides, with no tunnelling, diffusion or count of equivalent paths. Where two fragments meet, a constant is per site, and is to be multiplied by both coverages. The adsorbate's atoms vibrate harmonically on a rigid slab, with imaginary modes and those under 50 cm⁻¹ raised to that, which understates the entropy of what is loosely bound.", "°C": [200, 300, 400], "forward": {"rev-vdW-DF2_zero_point_change_to_the_top_eV": -0.11, "rev-vdW-DF2_prefactor_over_the_top_at_300_°C_per_s": "2.3e+12", "log10_rate_constant_per_s": {"rev-vdW-DF2": [0.0, 2.1, 3.7], "r²SCAN+rVV10": [-0.4, 1.8, 3.4], "optB88-vdW": [-0.6, 1.7, 3.3], "RPBE": [-1.0, 1.3, 3.0], "range": [1.0, 0.8, 0.7], "range_without_RPBE": [0.6, 0.4, 0.4]}}, "backward": {"rev-vdW-DF2_zero_point_change_to_the_top_eV": -0.15, "rev-vdW-DF2_prefactor_over_the_top_at_300_°C_per_s": "2.7e+12", "log10_rate_constant_per_s": {"rev-vdW-DF2": [0.1, 2.2, 3.8], "r²SCAN+rVV10": [-0.2, 2.1, 3.6], "optB88-vdW": [-0.5, 1.8, 3.4], "RPBE": [-1.4, 1.0, 2.7], "range": [1.5, 1.2, 1.1], "range_without_RPBE": [0.6, 0.4, 0.4]}}}, "in_rev-vdW-DF2": {"apart": {"Ta((CH3)3CN)(N(CH3)2)3(NH2)*": "Ta to 1 N and 2 Ta; N to 1 Ta (×2); H to 1 Ta; N to 2 Ta", "Ta((CH3)3CN)(HN(CH3)2)(N(CH3)2)2(NH)*": "Ta to 1 N and 2 Ta; N to 1 Ta (×2); H to 1 Ta; N to 2 Ta"}, "along_the_path": {"before": {"eV_against_the_top_on_the_structures_mesh": -1.24, "parting_N43–H45_Å": 1.03, "forming_N29–H45_Å": 2.87, "bonded": "Ta to 1 N and 2 Ta; N to 1 Ta (×2); C to 1 Ta; H to 1 Ta; N to 2 Ta"}, "top": {"eV_against_the_top_on_the_structures_mesh": 0.0, "parting_N43–H45_Å": 1.38, "forming_N29–H45_Å": 1.34, "bonded": "Ta to 1 N and 2 Ta; N to 1 Ta (×2); H to 1 Ta; N to 2 Ta"}, "after": {"eV_against_the_top_on_the_structures_mesh": -1.08, "parting_N43–H45_Å": 2.9, "forming_N29–H45_Å": 1.03, "bonded": "Ta to 1 N and 2 Ta; N to 1 Ta (×2); H to 1 Ta; N to 2 Ta"}}, "at_the_top": {"bonds_to_the_slab_Å": {"Ta1–N(s)": [2.06], "Ta1–Ta(s)": [3.0, 3.32], "N20–Ta(s)": [2.29], "H35–Ta(s)": [2.25], "N38–Ta(s)": [2.35], "N43–Ta(s)": [2.2, 2.21]}, "own_bonds_Å": {"C2–C6": 1.54, "C6–C7": 1.54, "C6–C11": 1.54, "Ta1–N15": 1.8, "C6–N15": 1.44, "Ta1–N20": 2.2, "C16–N20": 1.48, "N20–C21": 1.47, "Ta1–N29": 2.21, "C25–N29": 1.48, "N29–C30": 1.47, "Ta1–N38": 2.24, "C34–N38": 1.46, "N38–C39": 1.48, "Ta1–N43": 2.44, "Ta1–H45": 2.16, "N29–H45": 1.34}, "bader_charge_e": -0.71, "bader_charges_e": {"Ta1": 2.44, "C2": 0.02, "C6": 0.41, "C7": 0.03, "C11": 0.03, "N15": -1.2, "C16": 0.31, "N20": -1.18, "C21": 0.29, "C25": 0.31, "N29": -1.12, "C30": 0.34, "C34": 0.27, "N38": -1.16, "C39": 0.22, "N43": -1.38}, "work_function_eV": {"clean": 4.27, "with_it": 3.37}, "d_band_centre_of_the_bonded_atoms_when_clean_eV": 0.9, "largest_move_of_a_slab_atom_Å": 0.19, "wavenumbers_cm-1": "1430i 32 40 52 64 74 90 100 115 127 137 142 179 187 193 201 210 216 228 231 247 252 258 265 269 271 280 285 291 303 306 339 353 357 365 373 382 395 433 443 466 469 494 518 521 539 551 576 719 789 860 889 890 892 911 918 926 1008 1010 1017 1021 1029 1032 1060 1070 1080 1095 1101 1109 1114 1123 1132 1189 1192 1200 1208 1214 1246 1334 1336 1336 1362 1366 1379 1389 1397 1399 1410 1413 1415 1420 1423 1429 1430 1432 1433 1441 1444 1445 1447 1453 1454 1457 1461 1473 1518 1595 2519 2735 2817 2895 2896 2905 2906 2907 2932 2933 2935 2941 2947 2947 2954 2964 2986 3001 3003 3009 3010 3014 3015 3018 3023 3028 3044 3233", "structure_Å": "Ta1 0.00 0.00 2.02; C2 -2.69 2.65 3.45; H3 -2.41 3.16 2.51; H4 -3.44 1.88 3.21; H5 -3.15 3.38 4.12; C6 -1.45 2.02 4.10; C7 -1.86 1.20 5.34; H8 -2.38 1.83 6.07; H9 -2.53 0.38 5.05; H10 -0.97 0.77 5.82; C11 -0.49 3.15 4.54; H12 0.43 2.73 4.96; H13 -0.24 3.79 3.69; H14 -0.97 3.77 5.31; N15 -0.77 1.15 3.17; C16 -1.81 -2.74 2.28; H17 -0.98 -3.39 1.97; H18 -1.84 -2.71 3.39; H19 -2.73 -3.22 1.91; N20 -1.69 -1.38 1.73; C21 -2.97 -0.72 2.05; H22 -3.83 -1.28 1.62; H23 -3.13 -0.70 3.15; H24 -2.99 0.31 1.68; C25 1.91 -0.69 4.27; H26 1.84 0.40 4.14; H27 1.42 -0.93 5.23; H28 2.97 -0.98 4.34; N29 1.22 -1.42 3.19; C30 1.16 -2.83 3.60; H31 0.82 -3.48 2.79; H32 0.47 -2.96 4.46; H33 2.16 -3.18 3.90; C34 3.23 0.71 1.89; H35 3.99 1.37 1.39; H36 3.41 -0.35 1.69; H37 3.43 0.90 2.96; N38 1.88 1.11 1.49; C39 1.68 2.54 1.80; H40 1.86 2.76 2.87; H41 0.63 2.82 1.59; H42 2.41 3.17 1.22; N43 0.85 -1.85 0.69; H44 0.64 -2.82 0.98; H45 1.47 -1.58 1.88; Ta(s) 1.48 0.89 -0.81; Ta(s) -0.99 -1.38 -0.45; N(s) -0.43 0.58 0.10; Ta(s) 4.80 0.58 -0.56; Ta(s) 1.89 -2.33 -1.19"}}, "run_times": ["a search for a fragment's poses with the learned potential PET-MAD (213 atoms): 3,074 s on 16 vCPUs (AMD EPYC).", "a search for a step's saddles with the learned potential PET-MAD (213 atoms): 6,355 s on 16 vCPUs (Intel Xeon).", "rev-vdW-DF2 search for a saddle and its ends in our DFT code, with the learned potential PET-MAD choosing the steps (213 atoms): 9,127 s on 16 vCPUs (Intel Xeon).", "rev-vdW-DF2 relaxation of a slab in our DFT code (168 atoms): 202 s on 16 vCPUs (Intel Xeon).", "a run of our DFT code that needed more memory, 2 runs (168 to 213 atoms): 312 to 494 s each on 16 vCPUs (AMD EPYC, Intel Xeon).", "rev-vdW-DF2 single point on a slab in our DFT code, with a search for lower electronic states, 2 runs (168 to 213 atoms): 818 to 890 s each on 32 vCPUs (AMD EPYC).", "r²SCAN+rVV10 single point on a slab in our DFT code, with a search for lower electronic states, 2 runs (168 to 213 atoms): 722 to 1,000 s each on 16 vCPUs (Intel Xeon).", "optB88-vdW single point on a slab in our DFT code, with a search for lower electronic states, 2 runs (168 to 213 atoms): 266 to 496 s each on 16 vCPUs (Intel Xeon).", "RPBE single point on a slab in our DFT code, with a search for lower electronic states, 2 runs (168 to 213 atoms): 213 to 431 s each on 16 vCPUs (AMD EPYC, Intel Xeon).", "rev-vdW-DF2 single point on a slab in our DFT code, with a search for lower electronic states (168 atoms): 192 s on 16 vCPUs (AMD EPYC).", "searches for saddles and their ends with a learned potential, and not DFT (213 atoms): 27 s on one shared H100.", "rev-vdW-DF2 force constants of an adsorbate by finite differences in our DFT code, 8 runs (213 atoms): 3,854 to 6,652 s each on 16 vCPUs (AMD EPYC, Intel Xeon)."]}